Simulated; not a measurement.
{"formula": "LaNiAgGa2", "space_group": "P4/nmm", "property": "plasma frequency and Fermi velocity", "method": {"name": "r²SCAN", "program": "The DFT code and BoltzTraP2 26.3.1", "known_error": "In our tests on 28 metals, its plasma frequencies missed the measured ones by 13% in the median and were mostly too high, most of all in the magnets Fe and FeSn, at 1.7 and 2.6 times the measured."}, "notes": ["BoltzTraP2 interpolated the bands from 276 irreducible k-points. The sums over the Fermi surface are at 300 K, without spin–orbit coupling. The plasma frequency is Drude's, unscreened. All electrons are taken to have one mean free path λ, which isn't calculated. Correlations that make electrons heavier are left out."], "values": {"plasma_frequency_eV": 4.37, "rms_fermi_velocity_1e5_m_per_s": 4.81, "resistivity_times_mean_free_path_1e-16_ohm_m2": 13.1, "lowest_plasma_frequency_eV": 2.77, "highest_plasma_frequency_eV": 4.98, "resistivity_times_mean_free_path_along_best_axis_1e-16_ohm_m2": 10.1, "resistivity_times_mean_free_path_along_worst_axis_1e-16_ohm_m2": 31.7}, "structure": {"origin_choice": 2, "cell": {"a": 4.272, "c": 10.467}, "sites": [["La", "2c", 0.25, 0.25, 0.2694], ["Ni", "2c", 0.25, 0.25, 0.6175], ["Ag", "2a", 0.75, 0.25, 0], ["Ga", "2b", 0.75, 0.25, 0.5], ["Ga", "2c", 0.25, 0.25, 0.8432]], "relaxed_in": "r²SCAN", "starting_structure": "a calculated one from the Open Quantum Materials Database"}, "ground_state": {"method": "r²SCAN", "program": "dft", "energy_above_hull_meV_per_atom": 23, "magnetic_order": "none"}, "notes_on_the_results": {"notes": ["The plasma frequency is 4.98 eV in the ab plane and 2.77 along c, with a root mean square of 4.37. On their own k-mesh, these sums have 0.60 states per eV and atom at the Fermi level.", "The resistivity times λ is 10.1 × 10⁻¹⁶ Ω m² in the ab plane and 31.7 along c, with a harmonic mean of 13.1."]}, "run_times": {"this_property": ["r²SCAN single point with band energies (10 atoms, 256 k-points, bands at 50 k-points): 12 s on 4 vCPUs (AMD EPYC).", "r²SCAN single point with band energies, 4 runs (10 atoms, 256 k-points): from 11 s (bands at 126 k-points) to 24 s (bands at 320 k-points) on 16 vCPUs (AMD EPYC), summing to 71 s.", "BoltzTraP2, band interpolation and Boltzmann transport, 3 runs (10 atoms, 9 bands): from 7 s (50 irreducible k-points) to 8 s (276 irreducible k-points) on 4 vCPUs (AMD EPYC), summing to 22 s.", "Together these used 21 vCPU-minutes."]}}